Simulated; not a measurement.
{"fragment": "Rh(EtCp)(CO)2", "formula": "RhC9H9O2", "covered_by": "O*, 16 in the cell, or 10.2 a nm²", "abbreviations": {"EtCp": "ethylcyclopentadienyl, C7H9"}, "face": "Rh(111)", "about": "Part of a network of reactions for the thermal atomic layer deposition of Rh on itself. The slab was cut from the crystal at rev-vdW-DF2's lattice (a = 3.811 Å), and is 6.6 Å thick, with its lowest 50% of atoms held. In rev-vdW-DF2's tests of this slab with Cl, CO and an adatom, a finer k-mesh than the energies' moved an energy of adsorption by up to 0.01 eV (0.6%), a wider cell (where the site was the same) by 0.04 eV (2.1%), and more held layers by 0.06 eV (3.0%), where the percentages are of those energies' mean size. The clean slab has no moment in rev-vdW-DF2, but r²SCAN+rVV10 has a magnetic state that is 3 meV an atom lower, which isn't used.", "method": "Plane-wave PAW DFT in our DFT code. rev-vdW-DF2 made the structures and vibrations, from starts that learned potentials proposed, and r²SCAN+rVV10, optB88-vdW and RPBE are single points on those structures. optB88-vdW is close kin to rev-vdW-DF2, so their agreement shows little. RPBE has no dispersion, so it binds large fragments too weakly, to the slab and to each other. A star marks what is adsorbed. Energies are electronic, with no zero-point energy unless they say so. PET-MAD ran with D3 dispersion. The slab is Rh100, with its lowest 50 atoms held, in a cell of 1.57 nm² by 27.5 Å, with a dipole correction. Its k-mesh is 2×2 shifted for structures and 3×3 for energies, which are extrapolated from a Gaussian smearing of 0.2 eV. Each energy had a search for lower electronic states. rev-vdW-DF2's also tested for a magnet, and the other methods have spin only where it found one. In a bond or a structure the slab's atoms are marked (s) and the layer's (l), and z is from the slab's highest atom under the layer alone. Atoms count as bonded within 1.22 times the sum of their covalent radii plus 0.1 Å, and hollows of different stacking aren't told apart. Wavenumbers are with the slab held still, so by the reduced mass the stretch of a bond to one of its atoms is too low, by up to about half where that atom is much the lighter. The layer is held still too, so the stretch of a heavy atom's bond to one of its light atoms can be several times too low. The layer's copies are spectators, and whatever the equation names is added to them. Every structure has that same count, which stay whole on the slab but are arranged anew, and its energy is taken against the layer alone, as its own search arranged it, which needn't be the lowest way. What is added can squeeze the spectators into the rest of a small cell, which can cost more than on a wide face at this coverage. Only a metal atom that is added, bare or in a complex, may bond to spectators, and not if one of its ligands is their like. Any other bond to one counts as another species, and so as another step. Whether such a layer would form, or last at a process's temperature, isn't tested here.", "the_layer_alone_in_rev-vdW-DF2": {"copies_by_their_bonds": {"O to 3 Rh": 16}}, "known_errors": ["Against 9 binding energies of H, O and small molecules on Ru, Rh and Ir, derived from measurements, the mean absolute error was 0.33 eV (29% of the mean size) in rev-vdW-DF2, 0.49 (43%) in r²SCAN+rVV10, 0.33 (29%) in optB88-vdW and 0.29 (25%) in RPBE. In rev-vdW-DF2, all of them were too strong. RPBE's error is mostly that of NH₃ and two alkanes, which it binds too weakly or not at all. In rev-vdW-DF2, 7 differences between them of over 0.2 eV (0.61 on average) were 25% off, and 100% had the right sign. So rev-vdW-DF2 missed our pass mark (0.2 eV and 25%, with differences under 50% off and 85% right in sign). Trends between faces are barely tested. No measured case had a halogen, a precursor or a large ligand, or was on Mo or a compound.", "In all 26 whole reactions that were checked against tabulated enthalpies (of metal halides, carbonyls and RuO₄), all four methods put the way from the gaseous precursor to the film too far uphill, by a mean 1.6 to 1.9 eV a molecule (47% to 57% of the mean size). Their spread doesn't show this error, and how it's shared among the steps is unknown.", "That check is of clean faces. Among spectators only two values were checked, water's binding among O on Ru and CO's barrier to burning among O on Rh (with 0.44 of a layer, against the measured 0.5), and the mean absolute error was 0.18 eV (20% of the mean size) in rev-vdW-DF2, 0.33 (37%) in r²SCAN+rVV10, 0.18 (21%) in optB88-vdW and 0.27 (30%) in RPBE. These are too few for a pass.", "A lower arrangement may exist. A fragment that is no step's reactant has seldom had such a start.", "Of 161 random states and tops on covered faces, a search twice as long from another seed found one lower by over 0.1 eV for 29 (18%), by 1.12 eV at most, and only a higher one for 25. It found one for 1 of the 2 that had none.", "In 14 random cases with no spin in the narrower cells, VASP's r²SCAN+rVV10 gave the saddles' heights over their two ends within 0.008 eV of this program's on average (1.0% of their mean size), and 0.04 eV at worst."], "search": "The learned potential PET-MAD relaxed 56 starts, and then 32 changes to the lowest. The starts brought the free molecule down onto the layer or into a hole in it, or took its poses from the clean face, so a lower form may lie behind a barrier. Another learned potential relaxed the lowest again. DFT relaxed 6 of the proposed structures. The given state is from one that was taken from the path of a step.", "reaction": "Rh(EtCp)(CO)2(g) → Rh(EtCp)(CO)2*", "its_energy_eV": {"covered": {"rev-vdW-DF2": -2.43, "r²SCAN+rVV10": -3.16, "optB88-vdW": -2.5, "RPBE": 0.15, "range": "3.31 eV, 161% of their mean size (0.73 eV without RPBE)", "signs": "differ, but only by RPBE's"}, "clean": {"rev-vdW-DF2": -3.37, "r²SCAN+rVV10": -3.89, "optB88-vdW": -3.41, "RPBE": -1.35}}, "rise_from_the_clean_face_eV": {"rev-vdW-DF2": 0.94, "r²SCAN+rVV10": 0.73, "optB88-vdW": 0.91, "RPBE": 1.5, "range": "0.77 eV, 75% of their mean size (0.21 eV without RPBE)", "signs": "agree"}, "entrance": "PET-MAD pressed the molecule through the layer onto the slab and lifted it off in several ways, and DFT relaxed only the highest point of the lowest one or two, with the height of its centre held and springs that keep its bonds from stretching far, which can raise it. A point whose layer then moved by over 0.8 Å is passed over, so the easiest way in may be lower. It lay 2.2 Å from the slab, and at -0.85 eV against the free molecule in rev-vdW-DF2. So no clear barrier over the gas was seen, but the potential may hide one further in. In rev-vdW-DF2 it takes 0.9 eV/Å to hold it there, so it's on a steep slope, and the top lies elsewhere. The layer moved by up to 0.3 Å in that relaxation, so a point further in may lie higher.", "in_rev-vdW-DF2": {"bonded": "Rh to 3 Rh; C to 1 Rh (×2)", "bonded_on_the_clean_face": "Rh to 3 Rh; C to 1 Rh (×2)", "bonds_to_the_slab_Å": {"Rh1–Rh(s)": [2.65, 2.76, 2.76], "C18–Rh(s)": [1.97], "C20–Rh(s)": [1.96]}, "own_bonds_Å": {"C2–C6": 1.53, "Rh1–C9": 2.36, "C6–C9": 1.49, "Rh1–C10": 2.29, "C9–C10": 1.44, "Rh1–C12": 2.27, "C10–C12": 1.43, "Rh1–C14": 2.21, "C12–C14": 1.43, "Rh1–C16": 2.27, "C9–C16": 1.42, "C14–C16": 1.44, "Rh1–C18": 2.07, "C18–O19": 1.17, "Rh1–C20": 2.08, "C20–O21": 1.17}, "bader_charge_e": 0.37, "bader_charges_e": {"Rh1": 0.45, "C2": 0.03, "C6": 0.06, "C9": -0.04, "C10": -0.1, "C12": -0.06, "C14": -0.08, "C16": -0.08, "C18": 0.86, "O19": -1.07, "C20": 0.88, "O21": -1.07}, "work_function_eV": {"the_layer_alone": 6.56, "with_it": 5.21}, "wavenumbers_cm-1": "52 63 77 84 93 117 124 135 144 159 220 229 242 271 282 328 334 345 371 404 418 450 454 489 546 554 621 754 807 832 839 885 892 931 973 1007 1034 1037 1054 1056 1193 1216 1246 1295 1336 1357 1374 1384 1409 1451 1455 1464 1844 1854 2906 2957 2985 3021 3036 3135 3138 3148 3188", "to_the_nearest_spectators_Å": ["H13–O(l) 2.17", "H11–O(l) 2.24", "H13–O(l) 2.30"], "structure_Å": "Rh1 0.00 0.00 2.08; C2 1.31 -3.23 4.41; H3 2.11 -3.71 4.99; H4 0.40 -3.84 4.52; H5 1.61 -3.25 3.35; C6 1.08 -1.80 4.91; H7 0.77 -1.82 5.97; H8 2.02 -1.23 4.88; C9 0.01 -1.04 4.20; C10 -1.03 -1.59 3.37; H11 -1.12 -2.63 3.06; C12 -1.96 -0.56 3.06; H13 -2.90 -0.68 2.52; C14 -1.45 0.66 3.60; H15 -1.92 1.64 3.51; C16 -0.23 0.36 4.30; H17 0.40 1.08 4.83; C18 1.97 -0.61 1.89; O19 2.80 -0.85 2.67; C20 0.43 2.03 1.87; O21 0.57 2.86 2.69; Rh(s) -0.98 -0.57 -0.32; Rh(s) 1.65 -0.60 -0.06; Rh(s) 0.31 1.72 -0.06; O(l) -3.70 -2.14 1.14; O(l) -1.04 -3.62 1.05; O(l) -3.66 0.91 1.04"}, "doubts": ["Some of these results are doubtful; see the notes after them."], "notes_on_the_results": {"doubts": ["On PET-MAD 13 of 112 starts of Rh(EtCp)(CO)2* on the clean face broke up, so it may split as it lands. Its state is only the lowest that stayed whole."]}, "run_times": ["a search for a fragment's layers with the learned potential PET-MAD (133 atoms): 1,316 s on 16 vCPUs (AMD EPYC).", "anneals by molecular dynamics, and relaxations with a learned potential, and not DFT (116 atoms): 147 s on one shared H100.", "relaxations with a learned potential, and not DFT, 2 runs (116 to 137 atoms): 1 to 2 s each on one shared H100.", "rev-vdW-DF2 relaxation of a slab in our DFT code, 10 runs (116 to 137 atoms): 80 to 2,250 s each on 16 vCPUs (AMD EPYC, Intel Xeon).", "rev-vdW-DF2 single point on a slab in our DFT code, with a search for lower electronic states, 5 runs (116 to 137 atoms): 58 to 1,882 s each on 16 vCPUs (AMD EPYC, Intel Xeon).", "a search for a fragment's poses with the learned potential PET-MAD (121 atoms): 2,122 s on 16 vCPUs (AMD EPYC).", "a search for a fragment's poses among spectators with the learned potential PET-MAD (137 atoms): 1,395 s on 16 vCPUs (AMD EPYC).", "r²SCAN+rVV10 single point on a slab in our DFT code, with a search for lower electronic states, 3 runs (116 to 137 atoms): 560 to 1,059 s each on 16 vCPUs (AMD EPYC, Intel Xeon).", "optB88-vdW single point on a slab in our DFT code, with a search for lower electronic states, 3 runs (116 to 137 atoms): 136 to 171 s each on 16 vCPUs (AMD EPYC).", "RPBE single point on a slab in our DFT code, with a search for lower electronic states, 3 runs (116 to 137 atoms): 115 to 140 s each on 16 vCPUs (AMD EPYC).", "rev-vdW-DF2 force constants of an adsorbate by finite differences in our DFT code, 4 runs (137 atoms): 1,723 to 2,636 s each on 16 vCPUs (Intel Xeon).", "rev-vdW-DF2 relaxation with a molecule's height held in our DFT code, with the learned potential PET-MAD choosing the steps, 2 runs (137 atoms): 834 to 845 s each on 16 vCPUs (AMD EPYC)."]}